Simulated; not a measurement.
{"formula": "BaSrAg", "space_group": "I4mm", "property": "relaxed structure and formation energy", "method": {"name": "r²SCAN", "program": "dft", "known_error": "On layered and molecular crystals in our tests, it missed measured formation enthalpies by 0.09 eV per atom on average, and without dispersion forces made volumes 4% too large. Its competing phases and elements may have used any of our builds. Put on one zero, their energies agreed within 0.13 meV per atom in nine of ten, but about one magnetic run in fifty ended in another state."}, "notes": ["A learned potential took the relaxation's first steps, and DFT finished it. No distortion of lower symmetry was looked for, except any that an order of spins or orbitals brings, so the crystal may be unstable against one.", "The hull is built from a list of measured and predicted phases of these elements, in the same method. Most of those were relaxed by a learned potential and then loosely by DFT, which in a few left the potential's cell as it was.", "In our tests the cohesive energies of 22 transition metals missed by 0.4 eV per atom on average, and a compound carries its elements' errors in proportion.", "The states at the Fermi level are averaged over about 0.1 eV.", "The formation energy is relative to bcc Ba, fcc Sr (ferromagnetic in r²SCAN, unlike the real metal; the moments lower that metal by about 8 meV per Sr atom) and fcc Ag."], "caution": "Some of these results are doubtful; see the notes after them.", "values": {"formation_energy_eV_per_atom": -0.166, "energy_above_hull_meV_per_atom": 32, "cohesive_energy_eV_per_atom": 2.4, "band_gap_eV": 0.0, "states_at_fermi_level_per_eV_per_atom": 0.81, "unenhanced_sommerfeld_coefficient_mJ_per_K2_per_mol_of_atoms": 1.92, "density_g_per_cm3": 4.52, "volume_Å3_per_atom": 40.77, "magnetic_order": "ferromagnetic", "kind_of_order_is_decided_in_this_method": false, "net_moment_μB_per_formula_unit": 0.13, "dimensions_of_bonding": 2, "is_polar": true, "nearest_neighbours_Å": {"Sr–Ag": 3.38, "Ba–Ag": 3.52}, "neighbours": {"Ba": "4 Ag at 3.52 Å, 1 Sr at 3.84 Å and 4 Ba at 4.06 Å", "Sr": "4 Ag at 3.38 Å, 1 Ba at 3.84 Å and 4 Sr at 4.06 Å", "Ag": "4 Sr at 3.38 Å and 4 Ba at 3.52 Å"}, "lowest_mixture_of_other_formulas": [{"formula": "SrAg", "space_group": "Pnma", "share_of_atoms": 0.578, "formation_energy_eV_per_atom": -0.29, "structure_is_from": "the Materials Project"}, {"formula": "Ba13Sr2", "space_group": "P-1", "share_of_atoms": 0.333, "formation_energy_eV_per_atom": -0.022, "structure_is_from": "Alexandria"}, {"formula": "BaAg", "space_group": "Pnma", "share_of_atoms": 0.089, "formation_energy_eV_per_atom": -0.267, "structure_is_from": "the Materials Project"}], "energy_above_that_mixture_meV_per_atom": 32}, "structure": {"cell": {"a": 4.056, "c": 14.872}, "sites": [["Ba", "2a", 0, 0, 0], ["Sr", "2a", 0, 0, 0.2581], ["Ag", "2a", 0, 0, 0.6378]], "relaxed_in": "r²SCAN", "before_relaxation": {"source": "a calculated one from the Alexandria database", "space_group": "I4mm", "cell": {"a": 4.094, "c": 14.674}, "sites": [["Ba", "2a", 0, 0, 0], ["Sr", "2a", 0, 0, 0.2637], ["Ag", "2a", 0, 0, 0.6411]]}}, "notes_on_the_results": {"notes": ["The strongest bonds, judged by their lengths, form layers, and the shortest contact between those is Ba–Sr at 4.60 Å.", "Another structure of this formula, one from Alexandria in space group Pbca, lies 2 meV per atom below the crystal, which counts as a tie, and its volume is about 5% larger.", "The magnetic order is undecided, since no order with opposed spins was tried. DFT often gives a metal weak moments that the real one lacks, so this one's may not be real."]}, "run_times": {"relaxation_and_ground_state": ["The learned potential PET-MAD, first guess at the structure, which DFT may not use (3 atoms): 9 s on 4 vCPUs (AMD EPYC).", "r²SCAN single point, 4 runs (3 atoms): from 6 s (243 k-points, light settings) to 12 s (243 k-points, spin-polarised, light settings) on 4 vCPUs (AMD EPYC), summing to 33 s.", "r²SCAN relaxation (3 atoms, 400 k-points, spin-polarised, 5 steps): 23 s on 4 vCPUs (AMD EPYC).", "r²SCAN relaxation, 2 runs (3 atoms, 1,728 k-points, 4 steps): 18 s and 51 s (spin-polarised) on 16 vCPUs (Intel Xeon).", "r²SCAN single point with band energies (3 atoms, 1,728 k-points, bands at 172 k-points, spin-polarised): 66 s on 16 vCPUs (AMD EPYC).", "Together these used 40 vCPU-minutes."]}}